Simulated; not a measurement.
{"formula": "Ni2PaTeO8", "space_group": "Cmmm", "property": "band gap", "method": {"name": "HSE06, without phonons or spin–orbit coupling", "program": "dft"}, "notes": ["HSE06 exaggerates a metal's splitting of the spins, and can make a half-metal of one that really has no such gap, or no moments.", "The calculation keeps the crystal's symmetry, so it could miss a gap that needs orbitals or charges to order, or atoms to pair.", "The remaining notes are on the crystal's structure and ground state.", "Few compounds of Pa have been made, so a missing competing phase is likelier than usual.", "r²SCAN+U can choose the wrong magnetic order, or give one to a crystal that really has none."], "caution": "Some of these results are doubtful; see the notes after them.", "values": {"band_gap_eV": 0.0, "gap_of_one_spin_eV": 3.59, "sizes_of_the_largest_moments_within_atomic_spheres_μB": {"Ni": 1.55}}, "structure": {"cell": {"a": 6.439, "b": 6.448, "c": 6.714}, "sites": [["Ni", "4k", 0, 0, 0.2695], ["Pa", "2b", 0.5, 0, 0], ["Te", "2c", 0.5, 0, 0.5], ["O", "4g", 0.1873, 0, 0], ["O", "4h", 0.2051, 0, 0.5], ["O", "8n", 0, 0.3041, 0.2792]], "relaxed_in": "r²SCAN+U (U = 2.4 eV on Ni)", "starting_structure": "a calculated one from the Alexandria database"}, "ground_state": {"method": "r²SCAN+U", "program": "dft", "energy_above_hull_meV_per_atom": 128, "band_gap_eV": 0.0, "band_gap_with_spin_orbit_eV": 0.0, "magnetic_order": "ferromagnetic", "kind_of_order_is_decided_in_this_method": false}, "notes_on_the_results": {"notes": ["It is a half-metal in HSE06: the minority spin has a gap of 3.59 eV, with the Fermi level about 0.4 eV above the gap's lower edge.", "In r²SCAN+U it isn't a half-metal.", "The remaining notes are on the crystal's structure and ground state.", "The magnetic order is undecided, since the lowest states are too close to rank with confidence.", "The ground state's Fermi level lies about 0.5 eV below a gap of about 2.1 eV, with 1 hole between them for every 12 atoms.", "The crystal comes out as a metal with its U, which suits insulators: a U favours moments, and an order of charges or orbitals that would open a gap can be missed."], "on_the_method": {"known_error": "In our tests HSE06 and r²SCAN disagreed on which magnets are half-metals, as on Co₂MnSi and Co₂FeSi, and we have no test of one spin's gap against measurement."}}, "run_times": {"this_property": ["HSE06 single point with band energies, 2 runs (12 atoms, 108 k-points, bands at 9 k-points, spin-polarised): 3.9 to 6.1 min each on 16 vCPUs.", "PBEsol+U single point, 3 runs (12 atoms, 32 k-points, spin-polarised): 12 to 13 s each on 4 vCPUs (Intel Xeon), summing to 38 s.", "PBEsol+U search for the lowest filling of the orbitals (12 atoms, 32 k-points, spin-polarised, light settings): 18 s on 4 vCPUs (Intel Xeon).", "Together these used 2.7 vCPU-hours."]}}